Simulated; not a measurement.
{"formula": "Cu2MgSnTe4", "space_group": "P-42m", "property": "surface energy and work function", "of": {"face": "(1 1 0)", "terminations": ["MgSnTe2, with Cu2Te2 at 2.19 Å beneath it as cut", "Cu2Te2, with MgSnTe2 at 2.19 Å beneath it as cut"]}, "method": {"name": "r²SCAN+rVV10 on a slab", "program": "dft", "known_error": "In our r²SCAN tests, work functions were 0.2 eV too low on average and up to 0.7 (37 faces of 16 crystals), and five elements' mean surface energies within 21% of measurement; compounds' are untested."}, "notes": ["The surface stress is rough: in our test on one face of a metal, it went from 0.8 to 1.9 N/m with the mesh and the thickness.", "The cut breaks 3.7 Cu–Te (2.57 Å), 1.9 Mg–Te (2.76 Å) and 1.9 Sn–Te (2.81 Å) bonds per nm², for the two new faces together.", "The slab's two sides differ, so its energy and stress are their means, and any pair of numbers is in the order of the terminations.", "The slab is bare and stoichiometric. A learned potential (PET-OMat) chose its cut and starting positions, from which r²SCAN+rVV10 relaxed it, with its middle held. A reconstruction may have been missed, and no other thickness was tried.", "The values leave out spin–orbit coupling.", "The remaining notes are on the crystal's structure and ground state.", "r²SCAN+rVV10 puts Cu's and Ag's filled d levels too high, so such a compound's gap is typically 0.6 to 1.1 eV too narrow, and can close."], "values": {"mean_surface_energy_J_per_m2": 0.51, "work_function_eV": [5.05, 5.33], "mean_tensile_surface_stress_averaged_over_directions_N_per_m": 0.5, "outer_atoms_move_out_from_slab_middle_A": [{"Mg": -0.52, "Sn": 0.21, "Te": 0.1}, {"Te": {"least": 0.1, "greatest": 0.23}, "Cu": -0.59}]}, "structure": {"cell": {"a": 6.187, "c": 6.165}, "sites": [["Cu", "2e", 0.5, 0, 0], ["Mg", "1b", 0.5, 0.5, 0.5], ["Sn", "1c", 0, 0, 0.5], ["Te", "4n", 0.2534, 0.2534, 0.2196]], "relaxed_in": "r²SCAN+rVV10", "starting_structure": "a calculated one from the Open Quantum Materials Database", "slab": {"atoms": 24, "thickness_A": 13.1, "surface_cell": {"a": 6.16, "b": 8.75, "gamma": 90.0}}}, "ground_state": {"method": "r²SCAN+rVV10", "program": "dft", "energy_above_hull_meV_per_atom": 35, "magnetic_order": "none"}, "run_times": {"this_property": ["The learned potential PET-OMat, first guess at the structure, which DFT may not use (8 atoms): 7 s on 4 vCPUs (Intel Xeon).", "The learned potential PET-OMat, screening and relaxations of candidate slabs, 3 runs (at most 112 atoms): from 32 s (1 face) to 4.1 min (13 faces) on 16 vCPUs (AMD EPYC), summing to 6.3 min.", "r²SCAN+rVV10 relaxation in a fixed cell, 3 runs (cell with vacuum): from 46 s (24 atoms, 36 k-points, 4 steps) to 2.1 min (48 atoms, 18 k-points, 6 steps) on 16 vCPUs (AMD EPYC), summing to 3.8 min.", "r²SCAN+rVV10 single point, 6 runs: from 14 s (8 atoms, 891 k-points) to 3.0 min (48 atoms, 45 k-points, cell with vacuum) on 16 vCPUs, summing to 6.2 min.", "r²SCAN+rVV10 single point with band energies, 2 runs (cell with vacuum): 53 s (24 atoms, 81 k-points, bands at 11 k-points) and 1.8 min (48 atoms, 45 k-points, bands at 14 k-points) on 16 vCPUs (AMD EPYC).", "Together these used 5.1 vCPU-hours.", "These runs were for 3 cuts of its faces together."]}}